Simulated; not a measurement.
{"formula": "ZrSnF6", "space_group": "Fm-3m", "property": "Seebeck coefficient against doping and temperature", "of": {"carriers": "electrons"}, "method": {"name": "Boltzmann equation at a constant relaxation time, on HSE06's bands with spin–orbit coupling, as our own script fitted them to its levels and r²SCAN's", "program": "The DFT code and BoltzTraP2 26.3.1", "known_error": "In our only tests with gaps over 1 eV in r²SCAN, on three oxides and TiCoSb, whose gaps reach 2.2 eV, it fell short of all 14 measured coefficients, typically by a third."}, "notes": ["BoltzTraP2 interpolated the bands from 41 k-points that symmetry leaves distinct, and misses further points near the edges by about 1 meV.", "Each mass is that of one parabolic band with as many electrons and the same conductivity or Seebeck coefficient.", "While one sign of carrier conducts, the coefficient depends on how the relaxation time changes with energy, and not on its length. The second set of values has scattering in proportion to the density of states, which in doped crystals missed measurements by more, nearly always falling short, and sometimes had the wrong sign.", "The highest power factor is sought among the dopings of 10¹⁷ to 10²¹ per cm³ that give the coefficient the carriers' own sign, and leave the Fermi level within 0.5 eV of the gap.", "Doping only moves the Fermi level in the static crystal's bands, which is crude at 10²¹ per cm³. Phonon drag and polarons are left out, and whether the crystal can be so doped or so heated isn't calculated.", "The remaining notes are on the crystal's structure and ground state.", "The gap of a halide in r²SCAN is typically 25 to 35% too narrow, by our tests."], "caution": "The crystal's structure or ground state is in some doubt; see the notes after the results.", "values": {"net_doping_per_cm3": [1e+18, 1e+19, 1e+20, 1e+21], "seebeck_coefficient_microvolt_per_K": {"300 K": [-626, -428, -237, -86], "600 K": [-718, -520, -324, -141], "900 K": [-762, -563, -366, -172]}, "seebeck_coefficient_with_scattering_by_density_of_states_microvolt_per_K": {"300 K": [-564, -367, -179, -36], "600 K": [-656, -457, -262, -86], "900 K": [-708, -510, -313, -125]}, "conductivity_over_relaxation_time_1e18_per_ohm_m_s": {"300 K": [0.023, 0.23, 2.2, 19], "600 K": [0.019, 0.19, 1.8, 16], "900 K": [0.014, 0.14, 1.4, 12]}, "fermi_level_above_the_conduction_band_bottom_eV": {"300 K": [-0.12, -0.06, 0.0, 0.11], "600 K": [-0.31, -0.19, -0.07, 0.08], "900 K": [-0.52, -0.35, -0.16, 0.04]}, "conductivity_mass_in_electron_masses": {"300 K": [1.2, 1.2, 1.3, 1.5], "600 K": [1.5, 1.5, 1.5, 1.8], "900 K": [2.0, 2.0, 2.0, 2.3]}, "seebeck_mass_in_electron_masses": {"300 K": [2.8, 2.8, 2.8, 3.0], "600 K": [2.9, 2.9, 2.9, 2.8], "900 K": [2.7, 2.7, 2.7, 2.5]}, "highest_power_factor_over_relaxation_time_1e10_W_per_m_K2_s": {"300 K": 16, "600 K": 32, "900 K": 37}, "doping_at_that_power_factor_per_cm3": {"300 K": 4e+20, "600 K": 7e+20, "900 K": 9e+20}, "seebeck_coefficient_at_that_power_factor_microvolt_per_K": {"300 K": -139, "600 K": -169, "900 K": -185}, "gap_of_these_bands_eV": 5.5}, "structure": {"cell": {"a": 8.829}, "sites": [["Zr", "4a", 0, 0, 0], ["Sn", "4b", 0.5, 0.5, 0.5], ["F", "24e", 0.2285, 0, 0]], "relaxed_in": "r²SCAN", "starting_structure": "a calculated one from the Open Quantum Materials Database"}, "ground_state": {"method": "r²SCAN", "program": "dft", "energy_above_hull_meV_per_atom": 82, "magnetic_order": "none"}, "notes_on_the_results": {"notes": ["The bands are r²SCAN's, corrected by a fit to HSE06's own levels at 41 k-points. Near the edges the fit misses a point that is left out of it by about 2 meV, on average.", "The bands have a gap of 5.50 eV, against a gap of 4.58 eV in r²SCAN with spin–orbit coupling.", "Within 0.3 eV of their bottom, the conduction bands have minima at L (4 valleys). Valleys with a barrier of under 15 meV between them count as one.", "The remaining notes are on the crystal's structure and ground state.", "The crystal lies 82 meV per atom above another structure of this formula, a measured one (COD 1567866) in space group P2/c."]}, "run_times": {"this_property": ["r²SCAN+SOC single point with band energies, 4 runs (8 atoms, 4×4×4 k-mesh): from 7 s (bands at 4 k-points) to 12 s (bands at 16 k-points) on 4 vCPUs (Intel Xeon), summing to 37 s.", "r²SCAN+SOC single point with band energies (8 atoms, 4×4×4 k-mesh, bands at 42 k-points): 8 s on 16 vCPUs (Intel Xeon).", "Gaussian-process model of a hybrid's correction to the bands, 3 runs: 1 to 2 s each on 4 vCPUs (AMD EPYC), summing to 5 s.", "HSE06+SOC single point with band energies, 2 runs (8 atoms, 3×3×3 k-mesh, light settings): 62 s (bands at 9 k-points) and 77 s (bands at 28 k-points) on 16 vCPUs (Intel Xeon).", "BoltzTraP2, band interpolation and Boltzmann transport (8 atoms, 6 bands, 41 irreducible k-points): 6 s on 4 vCPUs (AMD EPYC).", "BoltzTraP2, band interpolation and search for valleys (8 atoms, 6 bands, 41 irreducible k-points): 3 s on 4 vCPUs (AMD EPYC).", "Together these used 43 vCPU-minutes."]}}